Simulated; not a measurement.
{"series": "Crystals in P4_2/n with 8 B, 2 La and 8 X in the primitive cell: Hall coefficients", "what_changes": "the element X, and at times its site or the structure's type", "about": "These values are gathered from the members' own records, and the series may have further members that aren't given here. A pair of members is compared in the methods that have both. The methods disagree on it if two put it in opposite orders, each by more than any stated margin, and it's otherwise too close to tell if one is within that margin. Signs are counted likewise. A percentage is null where the mean size is within the margin. Agreement between methods doesn't show that they're right.", "quantities": [{"quantity": "the mean weak-field Hall coefficient at 295 K, for equal mean free paths, in 1e-10 m³/C", "methods_and_checks": ["Plane-wave PAW DFT, on perfect crystals at zero pressure, some of which may really be disordered, or stable only at another pressure or temperature. The main method is r²SCAN. Every method takes the main one's 0 K lattice. The transport is semiclassical, and the scattering isn't calculated: all states are assumed to have equal paths. The mean is a third of the Hall tensor's trace, and is negative for electrons. Our Hall coefficients missed their lab check, which was fixed beforehand for equal paths. In 15 nonmagnetic compounds at room temperature, two of them silicides and none an aluminide, the main method's differed from the measured ones by a median 59%, with one sign wrong, and 5 of 14 elements' signs were wrong too. For equal times the compounds' differed by 57%, with no sign wrong. With the phonons' own scattering they differed by 39%, with no sign wrong, in the 14 that gave a value. Most of the measurements are of films or were read off figures, and three doubtful ones were left out. Other studies of three of our worst misses, which we looked for only afterwards, differ from those used by up to tenfold and lie nearer to ours, so these figures may overstate our errors up to twofold."], "members": [{"member": "LaCo4B4 (P4_2/n)"}, {"member": "LaRu4B4 (P4_2/n)", "note": "In HSE06 the program warned of a possible lower state, with a gap or unpaired spins, though true metals can get that warning too. None was searched for.", "r²SCAN": 4.8, "PBEsol": 4.61, "LAK": 4.97, "HSE06": 6.59, "r²SCAN with spin–orbit coupling": 4.7}, {"member": "LaOs4B4 (P4_2/n)", "note": "In HSE06 the program warned of a possible lower state, with a gap or unpaired spins, though true metals can get that warning too. None was searched for.", "r²SCAN": 3.47, "PBEsol": 3.09, "LAK": 3.95, "HSE06": 5.3, "r²SCAN with spin–orbit coupling": 2.29}, {"member": "LaIr4B4 (P4_2/n)", "note": "In HSE06 the program warned of a possible lower state, with a gap or unpaired spins, though true metals can get that warning too. None was searched for. In r²SCAN its ρλ differs 3.5-fold between directions, so a polycrystal's Hall coefficient can lie far from this mean.", "r²SCAN": -8.88, "PBEsol": -8.9, "LAK": -8.28, "HSE06": -7.75, "r²SCAN with spin–orbit coupling": -5.83}]}, {"quantity": "the mean weak-field Hall coefficient at 295 K, for equal relaxation times, in 1e-10 m³/C", "methods_and_checks": ["Plane-wave PAW DFT, on perfect crystals at zero pressure, some of which may really be disordered, or stable only at another pressure or temperature. The main method is r²SCAN. Every method takes the main one's 0 K lattice. The transport is semiclassical, and the scattering isn't calculated: all states are assumed to have equal times. The mean is a third of the Hall tensor's trace, and is negative for electrons. Our Hall coefficients missed their lab check, which was fixed beforehand for equal paths. In 15 nonmagnetic compounds at room temperature, two of them silicides and none an aluminide, the main method's differed from the measured ones by a median 59%, with one sign wrong, and 5 of 14 elements' signs were wrong too. For equal times the compounds' differed by 57%, with no sign wrong. With the phonons' own scattering they differed by 39%, with no sign wrong, in the 14 that gave a value. Most of the measurements are of films or were read off figures, and three doubtful ones were left out. Other studies of three of our worst misses, which we looked for only afterwards, differ from those used by up to tenfold and lie nearer to ours, so these figures may overstate our errors up to twofold."], "members": [{"member": "LaCo4B4 (P4_2/n)"}, {"member": "LaRu4B4 (P4_2/n)", "note": "In HSE06 the program warned of a possible lower state, with a gap or unpaired spins, though true metals can get that warning too. None was searched for.", "r²SCAN": 7.31, "PBEsol": 7.47, "LAK": 7.32, "HSE06": 7.15, "r²SCAN with spin–orbit coupling": 7.41}, {"member": "LaOs4B4 (P4_2/n)", "note": "In HSE06 the program warned of a possible lower state, with a gap or unpaired spins, though true metals can get that warning too. None was searched for.", "r²SCAN": 4.05, "PBEsol": 4.44, "LAK": 4.26, "HSE06": 5.23, "r²SCAN with spin–orbit coupling": 3.39}, {"member": "LaIr4B4 (P4_2/n)", "note": "In HSE06 the program warned of a possible lower state, with a gap or unpaired spins, though true metals can get that warning too. None was searched for. In r²SCAN its ρλ differs 3.5-fold between directions, so a polycrystal's Hall coefficient can lie far from this mean.", "r²SCAN": -6.79, "PBEsol": -7.1, "LAK": -6.08, "HSE06": -4.11, "r²SCAN with spin–orbit coupling": -1.93}]}, {"quantity": "the transverse magnetoresistance at 295 K, in 10 T and for a path of 10 nm, in %", "methods_and_checks": ["Plane-wave PAW DFT, on perfect crystals at zero pressure, some of which may really be disordered, or stable only at another pressure or temperature. The main method is r²SCAN. Every method takes the main one's 0 K lattice. The transport is semiclassical, and the scattering isn't calculated: all states are assumed to have equal paths. It's a mean over three axes at right angles, and has no lab check."], "members": [{"member": "LaCo4B4 (P4_2/n)"}, {"member": "LaRu4B4 (P4_2/n)", "note": "In HSE06 the program warned of a possible lower state, with a gap or unpaired spins, though true metals can get that warning too. None was searched for.", "r²SCAN": 2.3, "PBEsol": 2.5, "LAK": 2.1, "HSE06": 2.0, "r²SCAN with spin–orbit coupling": 2.0}, {"member": "LaOs4B4 (P4_2/n)", "note": "In HSE06 the program warned of a possible lower state, with a gap or unpaired spins, though true metals can get that warning too. None was searched for.", "r²SCAN": 2.7, "PBEsol": 2.9, "LAK": 2.6, "HSE06": 2.0, "r²SCAN with spin–orbit coupling": 1.8}, {"member": "LaIr4B4 (P4_2/n)", "note": "In HSE06 the program warned of a possible lower state, with a gap or unpaired spins, though true metals can get that warning too. None was searched for.", "r²SCAN": 2.1, "PBEsol": 2.0, "LAK": 2.1, "HSE06": 2.5, "r²SCAN with spin–orbit coupling": 1.8}]}]}